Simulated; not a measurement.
{"formula": "ScMn6Ge6", "space_group": "P6/mmm", "property": "phonon-limited electrical resistivity", "method": {"name": "An attempt at harmonic phonons and their coupling to each spin's electrons by linear response in PBEsol, without spin–orbit coupling, and then at the Boltzmann equation with the spins held as they came out, whose result our own script scales to the converged plasma energies", "program": "dft"}, "notes": ["Magnons and disorder of the spins are left out. They add to the resistivity and mix the two spins' currents, the more so the nearer the ordering temperature is, which isn't calculated here.", "These numbers are for spins that are held in order, which can itself make directions differ. If the real crystal orders only below 300 K, or not at all, then at 300 K its current isn't polarised, and any disordered moments may scatter more than the phonons do.", "It's in PBEsol since we don't run r²SCAN's linear response on magnets.", "The remaining notes are on the crystal's structure and ground state.", "r²SCAN can give a metal moments that are too large, or that the real one lacks, and can choose the wrong order."], "caution": "Some of these results are doubtful; see the notes after them.", "structure": {"cell": {"a": 5.125, "c": 8.086}, "sites": [["Sc", "1a", 0, 0, 0], ["Mn", "6i", 0.5, 0, 0.2502], ["Ge", "2c", "1/3", "2/3", 0], ["Ge", "2d", "1/3", "2/3", 0.5], ["Ge", "2e", 0, 0, 0.3388]], "relaxed_in": "r²SCAN", "starting_structure": "a measured one from the Crystallography Open Database"}, "values": {"resistivity_300K_microohm_cm": null}, "measured": ["The measured Néel temperature is 516 K, by magnetic measurements (quoted by Schobinger-Papamantellos et al., Journal of Magnetism and Magnetic Materials, 2014)."], "ground_state": {"method": "r²SCAN", "program": "dft", "energy_above_hull_meV_per_atom": 3, "magnetic_order": "antiferromagnetic"}, "notes_on_the_results": {"notes": ["No value is given. Its Fermi surface has features that are too fine for the mesh. There were 2 runs, in which the phonons' mesh, the k-points and the Fermi surface's mesh stood for supercells of the following widths. At 15, 30 and 91 Å, the Fermi surface wasn't well resolved. At 15, 30 and 121 Å, the same happened. No larger mesh was tried, by our limits on a calculation's memory and time.", "The run's numbers follow all the same. They may be far off.", "The DFT code relaxed the crystal again in PBEsol, starting from the ground state's magnetic order, where its volume is 4.4% smaller. The moments within its atoms' spheres are 24% below the ground state's. Linear response gave its harmonic phonons and their coupling to each spin's electrons, on a mesh that stands for a supercell 15 Å wide.", "With the spins held as they came out, the Boltzmann equation gives a perfect crystal 84.4 μΩ cm from phonons at 300 K, as the inverse of its mean conductivity. It is 80.2 in the plane of a and b, and 94.2 along c. The mean free path, weighted by the current, is 8.12 nm.", "Carriers, in PBEsol: those of each spin have a plasma energy of 1.09 eV and 0.20 states per eV per atom, with λ = 0.19 and λ_tr = 0.16. λ_tr counts each collision by how much it turns the current.", "The two spins conduct alike along every direction, so the current isn't polarised.", "By Drude's formula, the resistivity is scaled from the plasma energies on the Fermi surface's mesh to the converged ones. On half as many points along each axis of that mesh, it differs by up to 6%. For a spin that carries much of the current, the density of states on the mesh for the Fermi surface is 14% below the converged one, so λ is probably about as much too low. These numbers are from the run at 15, 30 and 121 Å. The phonons were calculated directly at none of the wavevectors that would double the magnetic cell, so an instability there could be missed."], "on_the_method": {"known_error": "It leaves out magnons and disorder of the spins, and in our tests it gave 0.24 to 0.79 times the measured resistivities of seven magnets that are ordered at 300 K, and Fe's current a polarisation of 21%, against 77% measured in a film (arXiv:2412.20531). Those runs had passed the checks that this one failed."}}, "run_times": {"this_property": ["PBEsol single point (26 atoms, 50 k-points, spin-polarised): 24 s on 4 vCPUs (Intel Xeon).", "PBEsol single point (26 atoms, 400 k-points, spin-polarised): 37 s on 16 vCPUs (Intel Xeon).", "PBEsol relaxation (26 atoms, 192 k-points, spin-polarised, 6 steps): 46 s on 16 vCPUs (Intel Xeon).", "PBEsol DFPT electron–phonon coupling with its ground state and Boltzmann resistivity, 2 runs (26 atoms, 72 k-points, 9-point q-mesh, spin-polarised): 6.2 h (4,608-point fine k- and q-mesh) and 7.5 h (1,944-point fine k- and q-mesh) on 60 vCPUs (Intel Xeon).", "Together these used 822 vCPU-hours."]}}